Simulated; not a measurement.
{"molecule": "TaOI", "what": "The cross section and rate for the ionisation of iodooxotantalum by electrons, with its polarisability, in the gas", "formula": "IOTa", "about": "Each species is calculated as one molecule in vacuum, in its lowest form found. Molecules are chosen to fill series, and some have never been made.", "series": ["The ions of MOI, in the gas", "The ions of Ta(O)X, in the gas", "The ions of TaOₙI, in the gas", "The ions of TaOIₙ, in the gas"], "method": {"structure": "The lowest form found of the neutral, a triplet, from starts that the learned potential OrbMol-v2 proposed. It was relaxed in ωB97X-D3(BJ), in PySCF.", "cross_section": "The binary-encounter-Bethe (BEB) model of Kim and Rudd (Phys. Rev. A 50, 3954), a formula with no fitted constant, on the binding and kinetic energies of Hartree–Fock orbitals from PySCF 2.15.1. Those are in def2-TZVP. The level with the largest share (77%) of the orbital that ωB97X-D3(BJ)'s ion lacks is moved to ωB97M-V's vertical ionisation energy, as is any that lies above that, and the others keep Hartree–Fock's energies, which are often too deep. The rates depend strongly on those levels, so they're rougher than the peak. It's the total over all the ions that a collision gives, but leaves out excitation followed by autoionisation. Orbitals of like energies are listed together. Atoms beyond Ne have that basis uncontracted, and SBKJC core potentials, after Huo and Kim (Chem. Phys. Lett. 319, 576). Ionisation from those cores is left out.", "on_G₀W₀'s_levels": "The same sum, on ωB97X-D3(BJ)'s orbitals in that basis, with their binding energies from PySCF's G₀W₀ (density-fitted, by analytic continuation), and with no level moved. Each estimates a band of the photoelectron spectrum, without spin–orbit coupling, though beyond about 20 eV a real band often breaks up into satellites. Levels that DFT puts deeper than 40 eV only keep DFT's energies, and are marked so. A level's make-up is Löwdin's, in the free atoms' orbitals. Each spin has levels of its own, which only roughly stand for the ion's multiplets.", "dipole_and_polarisability": "ωB97M-V without its VV10 term, in PySCF, with all electrons in x2c-TZVPPall and diffuse functions. The polarisability is the electronic part alone, from the dipole in small static fields."}, "checks_against_measurements": ["On 1 measured peak cross section of a transition metal's compound, BEB on Hartree–Fock's levels is off by 0.30 Å² (2.0%), but that is too few to judge. BEB on G₀W₀'s levels is off by 9.7%.", "The rates, and the cross sections away from the peak, aren't checked.", "On 23 measured first photoelectron bands of transition metals' compounds (mostly closed shells), G₀W₀ is off by a mean of 0.25 eV (2.6%) and at most 0.7 eV, which passes the limit of 5% that was set beforehand. Their deeper levels aren't checked.", "On 16 measured polarisabilities (of hydrides, halides, three metallocenes and OsO4), ωB97M-V is off by a mean of 0.31 Å³ (3.6%), which passes the limit of 6% that was set beforehand, as do its trends. It had no case like this one, so this counts as unchecked."], "doubts": ["Some of these results are doubtful; see the notes after them."], "vertical_ionisation_energy_eV": {"ωB97M-V": 7.9, "PBE0-D3(BJ)": 7.88, "r²SCAN-D4": 7.84, "B2GP-PLYP-D3(BJ)": 7.7, "CCSD(T)": 7.72}, "Hartree–Fock_orbitals_[binding_eV,kinetic_eV,electrons]": [[9.0, 21.6, 1], [9.5, 28.0, 1, "moved to the ionisation energy"], [10.6, 15.0, 2], [10.7, 12.9, 1], [11.5, 23.7, 1], [12.1, 18.6, 2], [13.1, 48.6, 1], [13.5, 47.1, 1], [14.2, 56.5, 3], [14.7, 63.9, 1], [24.3, 11.0, 2], [32.3, 80.7, 1], [33.3, 82.9, 1], [49.0, 47.4, 2], [51.5, 46.0, 3], [52.1, 45.6, 1], [89.4, 35.8, 2], [559.3, 794.6, 2]], "BEB_cross_section_Å²": {"8 eV": 0.0118, "10 eV": 0.378, "12 eV": 1.21, "15 eV": 3.12, "20 eV": 5.91, "30 eV": 9.02, "50 eV": 11.0, "70 eV": 11.1, "100 eV": 10.5, "200 eV": 8.06, "500 eV": 4.65, "1000 eV": 2.8}, "its_peak": {"eV": 63, "Å²": 11.1}, "BEB_rate_coefficient_for_Maxwellian_electrons_m³_per_s": {"kT = 2 eV": {"value": 6.5e-16, "with_the_methods'_highest_and_lowest_ionisation_energies": [6.5e-16, 6.9e-16]}, "kT = 3 eV": {"value": 4.2e-15, "with_the_methods'_highest_and_lowest_ionisation_energies": [4.2e-15, 4.4e-15]}, "kT = 5 eV": {"value": 2.3e-14, "with_the_methods'_highest_and_lowest_ionisation_energies": [2.3e-14, 2.3e-14]}, "kT = 10 eV": {"value": 9.7e-14, "with_the_methods'_highest_and_lowest_ionisation_energies": [9.7e-14, 9.8e-14]}}, "on_G₀W₀'s_levels": {"G₀W₀_levels_[binding_eV,kinetic_eV,electrons,make-up]": [[8.0, 34.6, 1, "73% Ta 5d, 21% I 5p"], [8.4, 22.9, 1, "51% Ta 6s, 36% Ta 5d"], [10.2, 13.4, 1, "92% I 5p"], [10.2, 17.3, 2, "90% I 5p"], [10.5, 16.7, 1, "75% I 5p, 24% Ta 5d"], [11.4, 20.6, 2, "72% I 5p"], [12.5, 55.8, 4, "73% O 2p, 22% Ta 5d"], [12.7, 53.3, 2, "63% O 2p, 20% Ta 5d"], [20.9, 11.2, 2, "91% I 5s"], [27.6, 83.4, 2, "80% O 2s"], [44.9, 47.0, 2, "100% Ta 5p", "DFT's"], [46.3, 46.0, 4, "96% Ta 5p", "DFT's"], [80.1, 36.3, 2, "98% Ta 5s", "DFT's"], [523.0, 793.9, 2, "100% O 1s", "DFT's"]], "BEB_cross_section_Å²": {"8 eV": 0.00357, "10 eV": 0.431, "12 eV": 1.56, "15 eV": 3.86, "20 eV": 6.85, "30 eV": 10.2, "50 eV": 12.3, "70 eV": 12.4, "100 eV": 11.6, "200 eV": 8.9, "500 eV": 5.11, "1000 eV": 3.08}, "its_peak": {"eV": 62, "Å²": 12.4}, "BEB_rate_coefficient_for_Maxwellian_electrons_m³_per_s": {"kT = 2 eV": 8e-16, "kT = 3 eV": 5.1e-15, "kT = 5 eV": 2.7e-14, "kT = 10 eV": 1.1e-13}, "agreement": "Its first level, at 7.96 eV, is 1% above ωB97M-V's vertical ionisation energy without its spin–orbit shift. Its peak is 12% above that on Hartree–Fock's levels, and its rate at kT = 3 eV is 21% above theirs."}, "in_ωB97M-V": {"dipole_moment_D": 3.41, "mean_polarisability_Å³": 14.0}, "atoms_in_ωB97X-D3(BJ)_Å": "Ta 0.000 0.000 0.000; O -0.551 -0.101 1.603; I 1.162 -2.146 -0.982", "notes_on_the_results": {"doubts": ["The singlet of TaOI lies too close to its triplet to be sure of its spin."]}, "run_times": ["ωB97X-D3(BJ) relaxations of a neutral species, with its vibrations, and its single points in four functionals and with spin–orbit coupling, and its ions at that structure, its Hartree–Fock orbitals and its dipole in small fields, in PySCF (3 atoms): 987 s on 4 vCPUs (AMD EPYC).", "ωB97X-D3(BJ) single points of a neutral and its cation, with the neutral's Hartree–Fock orbitals and G0W0 levels, in PySCF (3 atoms): 22 s on 4 vCPUs (AMD EPYC)."]}